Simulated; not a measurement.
{"formula": "Sr4BiPO", "space_group": "I4mm", "property": "surface energy and band edges", "of": {"face": "(1 0 0)", "termination": "Sr4BiPO, with Sr4BiPO at 2.43 Å beneath it as cut"}, "method": {"name": "r²SCAN+rVV10 on a slab, with HSE06 for the band edges that are marked so", "program": "dft", "known_error": "In our tests on ten faces, ionisation energies were on average 0.4 eV off in HSE06 and 0.8 in r²SCAN, and up to 1.1 and 1.7 too low (MgO), and seven faces' affinities 0.3 and 0.4 eV off on average, and up to 0.9 and 1.2; the surface energy is untested."}, "notes": ["The band edges given are the crystal's own.", "The surface stress is rough: in our test on one face of a metal, it went from 0.8 to 1.9 N/m with the mesh and the thickness.", "The cut breaks 7.2 Sr–Bi (3.50 to 3.55 Å), 7.2 Sr–P (3.23 to 3.49 Å) and 2.4 Sr–O (2.45 Å) bonds per nm², for the two new faces together.", "The slab is bare and stoichiometric. A learned potential (PET-OMat) chose its cut and starting positions, from which r²SCAN+rVV10 relaxed it, with its middle held. A reconstruction may have been missed.", "The remaining notes are on the crystal's structure and ground state.", "Without spin–orbit coupling, the gap in r²SCAN+rVV10 of a compound of Pb, Bi or Po can be far wider than the real one, as it is in PbTe and Bi₂Te₃.", "With spin–orbit coupling a gap in r²SCAN+rVV10 is usually too narrow, so it needn't be nearer the real one than the gap without."], "caution": "Some of these results are doubtful; see the notes after them.", "structure": {"cell": {"a": 4.863, "c": 17.161}, "sites": [["Sr", "2a", 0, 0, 0], ["Sr", "2a", 0, 0, 0.3554], ["Sr", "4b", 0, 0.5, 0.1578], ["Bi", "2a", 0, 0, 0.8043], ["P", "2a", 0, 0, 0.5336], ["O", "2a", 0, 0, 0.142]], "relaxed_in": "r²SCAN+rVV10", "starting_structure": "a calculated one from the Alexandria database", "slab": {"atoms": 56, "thickness_A": 19.5, "surface_cell": {"a": 4.86, "b": 17.16, "gamma": 90.0}}}, "values": {"surface_energy_J_per_m2": 0.84, "ionisation_energy_eV": 3.5, "electron_affinity_eV": 2.09, "ionisation_energy_hse06_eV": 3.54, "electron_affinity_hse06_eV": 1.87, "work_function_eV": 2.81, "gap_at_face_eV": 0.0, "tensile_surface_stress_averaged_over_directions_N_per_m": 0.5, "outer_atoms_move_out_from_slab_middle_A": {"Sr": {"least": -0.65, "greatest": 0.2}, "P": -0.47, "O": -0.02, "Bi": 0.06}}, "ground_state": {"method": "r²SCAN+rVV10", "program": "dft", "energy_above_hull_meV_per_atom": 3, "magnetic_order": "none"}, "notes_on_the_results": {"notes": ["Those differ slightly, which adds to the error of any difference between the runs, and can by itself fail a check.", "The face has states of its own at the Fermi level. Moments or a larger reconstruction could open a gap and lower the energy.", "HSE06 was run on a mesh that is coarse for a slab with no gap, so its band edges are less sure.", "The values leave out spin–orbit coupling, which takes the crystal's gap from 1.41 to 1.00 eV, and can move both band edges."]}, "run_times": {"this_property": ["The learned potential PET-OMat, first guess at the structure, which DFT may not use (7 atoms): 6 s on 4 vCPUs (AMD EPYC).", "The learned potential PET-OMat, screening and relaxations of candidate slabs, 5 runs (at most 128 atoms): from 30 s (1 face) to 2.2 min (13 faces) on 16 vCPUs, summing to 4.8 min.", "r²SCAN+rVV10 single point (21 atoms, 25 k-points, cell with vacuum): 89 s on 4 vCPUs (AMD EPYC).", "r²SCAN+rVV10 single point (21 atoms, 144 k-points, cell with vacuum): 89 s on 16 vCPUs (AMD EPYC).", "r²SCAN+rVV10 single point, 6 runs: from 9 s (7 atoms, 63 k-points) to 30 s (28 atoms, 4 k-points, cell with vacuum) on 4 vCPUs (AMD EPYC), summing to 1.7 min.", "r²SCAN+rVV10 single point, 16 runs: from 20 s (28 atoms, 9 k-points, cell with vacuum) to 6.7 min (84 atoms, 30 k-points, cell with vacuum) on 16 vCPUs, summing to 23 min.", "r²SCAN+rVV10 relaxation in a fixed cell, 5 runs (cell with vacuum, 6 steps): from 28 s (28 atoms, 6 k-points) to 2.4 min (56 atoms, 24 k-points) on 16 vCPUs (AMD EPYC), summing to 5.0 min.", "r²SCAN+rVV10 single point with band energies (42 atoms, 9 k-points, bands at 17 k-points, cell with vacuum): 81 s on 16 vCPUs (AMD EPYC).", "r²SCAN+rVV10 single point with band energies, 2 runs (7 atoms, bands at 1 k-point): 8 s (75 k-points) and 9 s (72 k-points) on 4 vCPUs (AMD EPYC).", "HSE06 single point (7 atoms, 72 k-points): 12 s on 16 vCPUs (AMD EPYC).", "HSE06 single point, 2 runs (cell with vacuum): 45 s (28 atoms, 4 k-points) and 3.4 min (35 atoms, 10 k-points) on 16 vCPUs (AMD EPYC).", "Together these used 11 vCPU-hours.", "These runs were for 6 cuts of its faces together."]}}